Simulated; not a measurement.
{"formula": "K2Te3", "space_group": "Pnma", "property": "orbital make-up of the electronic states", "method": {"name": "r²SCAN+rVV10, with Löwdin's projections of the states", "program": "our DFT code", "known_error": "In our tests on 61 crystals, our DFT code and VASP agreed within 0.05 eV on a centre and 1 point on a share nine times in ten, but another choice of orbitals often changes a share by 10 to 60% of itself, and typically moves a centre by 0.1 eV, or by 0.3 for an early metal's d and 0.7 for a metal's p."}, "notes": ["Our DFT code projects the states on free atoms' orbitals, made orthogonal by Löwdin's method, and our own script averages over energy, so counts and shares are approximate.", "A shell's centre is the mean energy of the middle 80% of its filled states, over all its element's atoms, and its marks are the means around their 10% and 90% points. Its count includes its share of the bonds, so a formally empty shell has one too.", "Energies are from the valence-band top, and states are counted down to −17 eV. A shell may have gaps between its marks, so its centre is a mean and needn't be a level. Weight in a distant band can pull a mark far out, and the centre too.", "The shares of the highest filled and the lowest empty state are means over any states that are degenerate with them. Those within 0.3 eV can differ, since a flatter band nearby can outweigh that state.", "The rest of the states lies in shells that aren't named, such as most elements' outer s, or in no orbital, as between the atoms. Most metals' empty p shells aren't projected on, so their neighbours' counts and shares take in part of that weight.", "These states are calculated without spin–orbit coupling, which would split Te 5p.", "The remaining notes are on the crystal's structure and ground state.", "Without spin–orbit coupling, a narrow gap in r²SCAN+rVV10 of a compound of Sb, Te, Hg or Tl can be too wide as well as too narrow."], "caution": "The crystal's structure or ground state is in some doubt; see the notes after the results.", "structure": {"cell": {"a": 15.983, "b": 10.077, "c": 4.569}, "sites": [["K", "8d", 0.1232, 0.0296, 0.2199], ["Te", "4c", 0.0169, 0.25, 0.696], ["Te", "4c", 0.2392, 0.25, 0.7915], ["Te", "4c", 0.3767, 0.25, 0.1882]], "relaxed_in": "r²SCAN+rVV10", "starting_structure": "a measured one from the Crystallography Open Database"}, "values": {"filled_shells": {"K 3p": {"electrons_per_atom": 6.0, "centre_eV": -14.07, "lower_mark_eV": -14.1, "upper_mark_eV": -14.0}, "Te 5s": {"electrons_per_atom": 1.9, "centre_eV": -10.63, "lower_mark_eV": -12.4, "upper_mark_eV": -7.8}, "Te 5p": {"electrons_per_atom": 4.5, "centre_eV": -2.12, "lower_mark_eV": -4.6, "upper_mark_eV": -0.6}}, "shares_within_0.3_eV_of_the_valence_band_top_percent": {"Te 5p": 97, "the rest": 3}, "shares_within_0.3_eV_of_the_conduction_band_bottom_percent": {"Te 5p": 86, "Te 5s": 7, "the rest": 7}, "shares_of_the_highest_filled_state_percent": {"Te 5p": 98, "the rest": 2}, "shares_of_the_lowest_empty_state_percent": {"Te 5p": 84, "Te 5s": 8, "the rest": 8}}, "ground_state": {"method": "r²SCAN+rVV10", "program": "our DFT code", "energy_above_hull_meV_per_atom": 0, "magnetic_order": "none"}, "notes_on_the_results": {"notes": ["The highest energy at which K 3p holds most of the states is −14.01 eV, and the next band begins 1.40 eV above that.", "The remaining notes are on the crystal's structure and ground state.", "Learned potentials relaxed some other structures of this formula and put them higher, and DFT didn't calculate them, so one may still be lower."]}, "run_times": {"this_property": ["Our DFT code, r²SCAN+rVV10 single point with density of states (20 atoms, 63 k-points, 288-point k-mesh for the density of states): 2.9 min on 16 vCPUs (AMD EPYC)."]}}